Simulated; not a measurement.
{"material": "amorphous SiO₂/largely crystalline HfO₂ with an oxide layer of 50% Bi and 50% Ge", "family": "dipole layers between amorphous silica and largely crystalline hafnia", "design": {"dopant": "Ge", "codopant": "Bi", "share": 50}, "added_cations_1e14_per_cm2": {"Bi": 3.63, "Ge": 3.63}, "method": "Learned potentials made this structure. NEP89 quenched the two films, and PET-MAD relaxed them, and then, with every mass set to 25 u, melted the middle of the stack at 5000 K, held it at 3200 K for 4.5 ps, cooled it to 1400 K in 9 ps and then to 100 K, and relaxed it. r²SCAN at 500 eV (PAW, Γ point, dipole correction) then relaxed it for up to 12 steps, towards 0.12 eV/Å. Atoms tagged 0 stayed where the potentials put them, and those tagged 2 moved as one body. The undoped stacks' and crystalline oxides' values were calculated beforehand in the DFT code, with the same PAW files. A threshold shift is the vacuum step of a blank, which is the same stack with a layer of HfO₂, less this stack's.", "check_against_measurements": "This method missed its check: for six elements, differences between mean shifts were 0.32 V off, where 0.25 was allowed and predicting no change gives 0.44. That supports a large change's direction, and not its size. The other quantities are unchecked. No measured shift was compared for Bi. No measured shift was compared for Ge.", "limits": "There is no silicon channel, gate metal or fixed charge, and the layer was put at the interface by hand. The potentials have no explicit long-range electrostatics. PET-MAD's energies favour large dipoles more than r²SCAN's do, so it probably exaggerates differences between layers. The slab's free faces can set its gap. The melt's height is fixed by an assumed volume for each oxide, which the added thickness mostly repeats.", "note": "This is one small glass. Its step scatters from glass to glass by 0.6 to 1.2 V, depending on the layer, so only the mean of many is a prediction. A state's shares are as the DFT code divides it among the atoms, and another division would give other shares.", "zero_of_the_shifts": "The blank only adds HfO₂ to HfO₂, which should shift nothing, yet its vacuum step lies 0.26 ± 0.05 V from that of the stack with no layer, for an unknown cause. So the zero of these shifts is unsure by about that much, and those from the blank were mostly more negative than the measured ones.", "threshold_shift_of_all_cells_V": {"mean": -0.493, "standard_error": 0.067, "cells": 128, "mean_from_the_stack_with_no_layer": -0.228}, "r2SCAN": {"vacuum_step_hafnia_less_silica_eV": -1.836, "slab_gap_eV": 3.2, "highest_filled_state_shares": {"O": 0.95, "Si": 0.03, "Hf": 0.0, "Ge": 0.01, "Bi": 0.01}, "lowest_empty_state_shares": {"O": 0.41, "Si": 0.02, "Hf": 0.02, "Ge": 0.0, "Bi": 0.55}, "threshold_shift_V": 0.046, "largest_force_left_eV_per_angstrom": 0.078, "dopants": {"Bi": {"effective_coordination_number": 3.61, "oxygen_bond_angstrom": 2.205, "share_of_its_oxygens_on_Si": 0.31, "share_of_its_oxygens_on_Hf": 0.5}, "Ge": {"effective_coordination_number": 3.97, "oxygen_bond_angstrom": 1.754, "share_of_its_oxygens_on_Si": 0.29, "share_of_its_oxygens_on_Hf": 0.43}}, "Si_O_Si_bridges": 45, "oxygens_on_one_Si": 8, "O_O_bonds": 0}, "structure_from_the_learned_potentials": {"cell_angstrom": [10.5, 10.5, 29.0], "elements": "O O Si O Si O Si O O O O Si O Si O O Si O O O O O O Si O O O O Si O O O Si Si Si O O Si O O Si O Si O O Si Si O O Si O Si Si O Si Si O O O O O O O O O O O Si O O Si Si Hf O O Hf O Hf Hf O O O O O O Hf O Hf O O O O O Hf Hf O Hf Hf O O Hf Hf O O Hf Hf Hf O O Hf O Hf O O O O O O Hf Hf O O O Hf O Hf O O O O O O O O O O O O Hf O O O Hf Hf O O O Ge O O O O O Bi Bi Bi O O Ge O Ge Ge O Bi O O", "tags": "1110001100010010101011111100111101111010010011000101000010111001101101012222221122122222112122221221112112112121112222121212112111211111211211211111111111111111111111", "positions_angstrom": [[7.152, 2.718, 10.298], [3.298, 5.068, 10.174], [0.014, 5.245, 11.708], [10.055, 2.446, 8.817], [4.059, 4.326, 5.867], [10.076, 6.903, 7.659], [3.038, 6.175, 11.475], [7.514, 1.754, 12.934], [9.13, 8.247, 5.78], [6.52, 6.773, 7.622], [8.006, 0.011, 5.712], [4.167, 8.62, 10.206], [5.602, 4.932, 5.801], [1.937, 6.441, 5.559], [0.72, 7.499, 9.587], [5.473, 0.71, 6.45], [5.909, 5.127, 11.906], [7.048, 4.171, 7.854], [9.553, 3.201, 16.399], [9.766, 10.467, 7.565], [9.137, 0.558, 10.104], [5.669, 8.115, 9.829], [3.666, 9.579, 8.992], [2.77, 0.434, 9.11], [4.871, 3.316, 9.132], [6.389, 5.171, 10.33], [3.003, 5.303, 5.021], [2.064, 6.485, 7.185], [7.064, 0.658, 14.118], [5.714, 3.563, 12.293], [2.016, 3.235, 9.055], [4.531, 5.883, 12.209], [3.913, 1.186, 6.294], [9.716, 7.724, 10.237], [6.395, 3.841, 9.341], [4.077, 9.504, 11.581], [1.598, 5.349, 11.994], [9.46, 9.825, 6.075], [0.669, 1.991, 11.065], [7.665, 1.368, 7.907], [1.809, 9.397, 5.817], [8.276, 7.793, 9.456], [6.841, 5.403, 6.799], [6.835, 9.361, 7.826], [9.658, 6.605, 11.438], [0.61, 3.07, 9.81], [6.793, 7.977, 8.681], [0.389, 10.054, 5.291], [3.007, 0.001, 5.584], [3.996, 0.612, 11.703], [3.948, 2.685, 5.575], [3.42, 4.081, 8.935], [1.074, 7.456, 8.02], [0.328, 6.162, 5.254], [9.141, 1.09, 8.581], [9.542, 6.713, 6.132], [3.14, 1.082, 13.041], [3.537, 4.511, 7.348], [3.314, 1.27, 10.4], [5.527, 1.044, 11.644], [10.401, 4.412, 10.334], [3.166, 1.264, 7.739], [1.465, 8.93, 7.38], [0.198, 0.198, 12.572], [3.177, 7.4, 10.363], [2.218, 7.992, 5.055], [8.963, 6.01, 15.129], [6.534, 2.276, 11.751], [8.254, 5.712, 6.019], [1.259, 0.023, 9.654], [6.946, 0.243, 6.956], [0.068, 0.177, 10.833], [9.894, 8.869, 23.541], [2.89, 2.371, 21.973], [8.139, 4.775, 23.968], [8.143, 0.961, 22.453], [9.888, 2.374, 21.97], [4.641, 0.961, 22.456], [3.162, 3.085, 20.018], [5.49, 0.647, 14.59], [2.89, 7.619, 21.956], [1.142, 10.013, 23.973], [1.769, 8.897, 19.144], [8.145, 10.018, 23.974], [9.892, 5.092, 22.153], [6.393, 8.87, 23.545], [6.391, 10.346, 22.164], [1.144, 6.207, 22.436], [2.541, 2.136, 18.379], [7.932, 6.532, 20.281], [4.639, 10.017, 23.979], [1.28, 0.736, 20.358], [9.897, 7.62, 21.953], [2.892, 3.625, 23.554], [6.391, 3.628, 23.549], [8.14, 2.332, 23.925], [2.989, 0.018, 19.089], [9.89, 3.626, 23.552], [9.893, 10.346, 22.158], [9.823, 5.143, 19.006], [0.934, 2.258, 17.128], [9.493, 5.288, 17.0], [4.643, 2.33, 23.929], [2.052, 6.647, 15.406], [6.523, 5.2, 19.377], [1.142, 0.96, 22.452], [9.846, 3.537, 20.16], [1.134, 6.571, 20.398], [1.142, 7.571, 23.912], [10.029, 0.268, 19.493], [1.142, 4.769, 23.97], [9.842, 7.148, 19.657], [1.345, 3.793, 20.288], [10.035, 9.433, 15.348], [6.392, 5.093, 22.148], [8.145, 7.577, 23.907], [6.387, 2.372, 21.969], [2.894, 5.09, 22.156], [2.928, 7.34, 19.798], [8.143, 6.21, 22.434], [7.334, 3.806, 14.966], [4.643, 4.774, 23.97], [2.786, 6.368, 18.119], [2.892, 8.868, 23.544], [0.485, 0.268, 17.641], [6.166, 8.462, 19.773], [1.138, 2.326, 23.926], [4.235, 8.982, 19.802], [2.561, 9.285, 14.715], [6.918, 2.287, 17.654], [6.394, 7.622, 21.955], [1.245, 4.377, 16.79], [9.179, 8.998, 19.449], [1.975, 1.596, 15.487], [9.699, 4.445, 12.926], [10.072, 2.247, 18.728], [4.646, 7.576, 23.907], [8.334, 1.138, 20.35], [6.518, 1.844, 19.565], [2.892, 10.344, 22.16], [10.094, 7.159, 17.575], [4.387, 1.268, 20.209], [4.642, 6.208, 22.435], [3.61, 0.351, 15.266], [7.089, 5.694, 12.922], [7.981, 1.11, 15.391], [4.71, 7.716, 15.039], [8.3, 4.915, 13.94], [7.571, 9.705, 13.627], [4.783, 6.373, 20.331], [7.723, 3.692, 20.001], [2.65, 7.353, 12.734], [6.466, 10.285, 19.22], [5.898, 6.324, 16.12], [9.444, 8.82, 13.502], [0.939, 8.763, 16.693], [6.081, 7.184, 18.222], [4.25, 4.958, 16.307], [3.128, 7.636, 14.331], [3.561, 10.41, 17.188], [7.861, 2.623, 16.227], [2.616, 5.494, 16.642], [7.566, 5.099, 17.589], [1.16, 1.979, 13.225], [10.038, 9.075, 11.059], [5.06, 3.733, 19.513]]}, "structure_after_r2SCAN": {"cell_angstrom": [10.5, 10.5, 29.0], "elements": "O O Si O Si O Si O O O O Si O Si O O Si O O O O O O Si O O O O Si O O O Si Si Si O O Si O O Si O Si O O Si Si O O Si O Si Si O Si Si O O O O O O O O O O O Si O O Si Si Hf O O Hf O Hf Hf O O O O O O Hf O Hf O O O O O Hf Hf O Hf Hf O O Hf Hf O O Hf Hf Hf O O Hf O Hf O O O O O O Hf Hf O O O Hf O Hf O O O O O O O O O O O O Hf O O O Hf Hf O O O Ge O O O O O Bi Bi Bi O O Ge O Ge Ge O Bi O O", "tags": "1110001100010010101011111100111101111010010011000101000010111001101101012222221122122222112122221221112112112121112222121212112111211111211211211111111111111111111111", "positions_angstrom": [[7.314, 2.789, 10.215], [3.36, 5.124, 10.138], [0.17, 5.327, 11.61], [10.055, 2.446, 8.817], [4.059, 4.326, 5.867], [10.076, 6.903, 7.659], [3.184, 6.227, 11.466], [7.951, 1.788, 12.72], [9.13, 8.247, 5.78], [6.52, 6.773, 7.622], [8.006, 0.011, 5.712], [4.242, 8.666, 10.205], [5.602, 4.932, 5.801], [1.937, 6.441, 5.559], [0.733, 7.535, 9.583], [5.473, 0.71, 6.45], [6.09, 5.167, 11.916], [7.048, 4.171, 7.854], [10.209, 3.661, 16.178], [9.766, 10.467, 7.565], [9.191, 0.564, 10.104], [5.717, 8.105, 9.856], [3.739, 9.596, 8.978], [2.838, 0.442, 9.104], [4.921, 3.338, 9.162], [6.476, 5.206, 10.319], [3.003, 5.303, 5.021], [2.064, 6.485, 7.185], [7.672, 0.855, 14.063], [6.064, 3.598, 12.353], [2.08, 3.225, 9.052], [4.652, 5.816, 12.196], [3.913, 1.186, 6.294], [9.721, 7.761, 10.225], [6.445, 3.876, 9.341], [4.26, 9.592, 11.555], [1.72, 5.515, 11.974], [9.46, 9.825, 6.075], [0.704, 2.045, 11.05], [7.665, 1.368, 7.907], [1.809, 9.397, 5.817], [8.289, 7.816, 9.44], [6.841, 5.403, 6.799], [6.835, 9.361, 7.826], [9.71, 6.627, 11.41], [0.652, 3.084, 9.765], [6.793, 7.977, 8.681], [0.389, 10.054, 5.291], [3.007, 0.001, 5.584], [4.241, 0.711, 11.613], [3.948, 2.685, 5.575], [3.469, 4.094, 8.938], [1.074, 7.456, 8.02], [0.328, 6.162, 5.254], [9.141, 1.09, 8.581], [9.542, 6.713, 6.132], [3.488, 1.312, 12.945], [3.537, 4.511, 7.348], [3.438, 1.293, 10.355], [5.778, 1.118, 11.549], [10.563, 4.5, 10.238], [3.166, 1.264, 7.739], [1.465, 8.93, 7.38], [0.55, 0.142, 12.446], [3.238, 7.462, 10.37], [2.218, 7.992, 5.055], [9.394, 6.352, 14.861], [6.823, 2.321, 11.696], [8.254, 5.712, 6.019], [1.329, 0.054, 9.619], [6.946, 0.243, 6.956], [0.153, 0.192, 10.783], [10.707, 9.464, 23.34], [3.704, 2.967, 21.771], [8.952, 5.371, 23.767], [8.956, 1.557, 22.252], [10.702, 2.969, 21.768], [5.454, 1.557, 22.255], [3.96, 3.628, 19.783], [6.11, 0.95, 14.527], [3.704, 8.215, 21.755], [1.955, 10.609, 23.772], [2.56, 9.414, 18.956], [8.958, 10.613, 23.773], [10.706, 5.687, 21.952], [7.206, 9.466, 23.344], [7.204, 10.942, 21.962], [1.957, 6.802, 22.235], [3.323, 2.644, 18.174], [8.737, 7.113, 20.067], [5.452, 10.612, 23.777], [2.089, 1.284, 20.159], [10.71, 8.215, 21.752], [3.706, 4.22, 23.353], [7.205, 4.223, 23.348], [8.953, 2.927, 23.724], [3.774, 0.534, 18.912], [10.704, 4.221, 23.35], [10.707, 10.941, 21.956], [10.595, 5.695, 18.743], [1.668, 2.78, 16.97], [10.151, 5.778, 16.747], [5.457, 2.925, 23.728], [2.671, 7.162, 15.432], [7.308, 5.742, 19.202], [1.955, 1.556, 22.25], [10.654, 4.151, 19.967], [1.909, 7.134, 20.197], [1.955, 8.166, 23.71], [10.803, 0.829, 19.337], [1.956, 5.365, 23.768], [10.633, 7.69, 19.392], [2.159, 4.361, 20.073], [10.82, 9.999, 15.074], [7.205, 5.688, 21.947], [8.958, 8.173, 23.706], [7.2, 2.968, 21.768], [3.707, 5.685, 21.954], [3.722, 7.884, 19.614], [8.956, 6.806, 22.233], [7.774, 4.101, 14.897], [5.457, 5.369, 23.769], [3.611, 6.744, 18.038], [3.705, 9.464, 23.343], [1.162, 0.805, 17.474], [6.96, 8.978, 19.548], [1.951, 2.922, 23.725], [5.028, 9.525, 19.6], [3.219, 9.651, 14.556], [7.686, 2.731, 17.518], [7.207, 8.218, 21.754], [1.934, 4.851, 16.644], [10.0, 9.545, 19.21], [2.602, 2.04, 15.34], [9.911, 4.488, 12.821], [10.845, 2.815, 18.584], [5.459, 8.172, 23.706], [9.106, 1.678, 20.174], [7.297, 2.356, 19.407], [3.705, 10.94, 21.959], [10.734, 7.677, 17.279], [5.185, 1.824, 20.022], [5.456, 6.804, 22.233], [4.204, 0.774, 15.076], [7.263, 5.862, 12.863], [8.671, 1.478, 15.204], [5.326, 8.004, 14.678], [8.612, 5.188, 13.788], [8.148, 9.844, 13.76], [5.61, 6.961, 20.149], [8.528, 4.26, 19.826], [2.904, 7.442, 12.752], [7.252, 10.812, 19.043], [6.536, 6.779, 15.91], [9.992, 8.904, 13.529], [1.629, 9.317, 16.511], [6.835, 7.721, 17.995], [4.909, 5.389, 16.088], [3.676, 7.972, 14.161], [4.21, 10.835, 16.996], [8.554, 2.993, 16.049], [3.317, 5.946, 16.536], [8.278, 5.599, 17.399], [1.388, 1.944, 13.183], [10.056, 9.105, 11.062], [5.849, 4.292, 19.316]]}, "run_times": ["melt and quench of 2 cells with the learned potential PET-MAD, 64 runs (166 atoms): 2,166 to 7,622 s each on 4 vCPUs (AMD EPYC, Intel Xeon).", "r²SCAN relaxation, 128 runs (166 atoms): 136 to 1,329 s each on 16 vCPUs (AMD EPYC, Intel Xeon).", "HSE06 single point, 4 runs (166 atoms): 404 to 640 s each on 16 vCPUs (AMD EPYC, Intel Xeon)."]}